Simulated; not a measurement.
{"formula": "YNiGe3", "space_group": "Cmmm", "property": "sound speeds, the Debye temperature, and rough estimates of the thermal conductivity", "method": {"name": "Christoffel's equation for sound, starting from the crystal as relaxed in RPBE", "program": "dft", "run_in": "RPBE", "by_quantity": ["Debye temperature, longitudinal speed of sound, transverse speed of sound: RPBE, from the elastic constants"], "in_general": "The elastic constants, from strained cells in the ground state's own method, give the speeds and the Debye temperature. Cahill's model gives the conductivity of a glass, and Slack's formula a rough one for the crystal, with no scattering calculated and the anharmonicity guessed from Poisson's ratio. In our test on 51 measured crystals, with r²SCAN's elastic constants, Slack's was typically off by a factor of 2.6, either way. The ground state's own program gives the stresses. Our own scripts fit the elastic constants to them, and apply the published formulas."}, "caution": "Some of these results are doubtful; see the notes after them.", "values": {"longitudinal_sound_speed_of_a_polycrystal_in_km/s": 4.99, "shear_sound_speed_of_a_polycrystal_in_km/s": 2.91, "Debye_mean_of_the_sound_speeds_in_km/s": 3.21, "highest_sound_speed_in_any_direction_in_km/s": 5.75, "lowest_sound_speed_in_any_direction_in_km/s": 2.6, "acoustic_impedance_of_a_polycrystal_in_MRayl": 32.3, "Debye_temperature_from_the_elastic_constants_in_K": 359, "least_lattice_thermal_conductivity_at_300_K_by_Cahill's_model_in_W/(m_K)": 0.78, "lattice_thermal_conductivity_at_300_K_by_Slack's_formula_in_W/(m_K)": null}, "structure": {"cell": {"a": 4.155, "b": 21.856, "c": 4.137}, "sites": [["Y", "4i", 0, 0.1691, 0], ["Ni", "4j", 0, 0.3895, 0.5], ["Ge", "4i", 0, 0.4426, 0], ["Ge", "4j", 0, 0.0576, 0.5], ["Ge", "4j", 0, 0.2834, 0.5]], "relaxed_in": "RPBE", "starting_structure": "a calculated one from the Materials Project"}, "notes_on_the_results": {"notes": ["Sound, from the elastic constants by the DFT code's RPBE: in a polycrystal 4.99 km/s lengthwise and 2.91 in shear, from a bulk modulus of 88.3 GPa, a shear modulus of 54.6 GPa and a density of 6.46 g/cm³. Its acoustic impedance is 32.3 MRayl.", "The three waves' speeds in km/s are 4.84, 3.07 and 2.76 along a; 5.75, 3.07 and 2.60 along b; 4.84, 2.76 and 2.60 along c. Over all directions they range from 2.60 to 5.75.", "Debye temperature: 359 K, from a mean speed of 3.21 km/s, which is over the single crystal's directions and weights the slowest waves most.", "Cahill's model gives 0.78 W/(m K) at 300 K for the conductivity that its lattice would have as a glass, which is roughly the least that it could have.", "In RPBE it is a metal, whose electrons carry and scatter heat, so Slack's estimate is left out.", "A strain moves atoms by up to 0.14 Å, so a constant may depend on the strain's size."]}, "run_times": {"this_calculation": ["RPBE relaxation in a fixed cell for the elastic constants, 15 runs (10 atoms, 16×16×16 k-mesh): from 81 s (4 steps) to 14 min (6 steps) on 16 vCPUs, summing to 85 min.", "RPBE single point for the elastic constants (10 atoms, 16×16×16 k-mesh): 27 s on 16 vCPUs (AMD EPYC).", "Together these used 23 vCPU-hours."]}}